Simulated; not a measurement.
{"formula": "C12H18Cl2N2O2", "space_group": "P-1", "property": "band gap", "method": {"name": "HSE06, without phonons or spin–orbit coupling, but for the values that name the coupling", "program": "dft", "known_error": ""}, "notes": ["Coordinates of k are in the reciprocal axes of the conventional cell."], "values": {"band_gap_eV": 3.98, "gap_type": "indirect", "valence_top_at": "zone-boundary point k = (0, 0.5, −0.5)", "conduction_bottom_at": "zone-boundary point k = (0, 0.5, 0)", "least_direct_gap_eV": 4.03, "least_direct_gap_at": "zone-boundary point k = (0, 0.5, 0)", "band_gap_with_spin_orbit_eV": 3.97}, "structure": {"cell": {"a": 5.317, "b": 7.073, "c": 9.62, "alpha": 105.28, "beta": 101.75, "gamma": 97.45}, "sites": [["C", "2i", 0.0138, 0.3995, 0.4512], ["C", "2i", 0.1323, 0.6013, 0.8051], ["C", "2i", 0.3149, 0.6576, 0.9398], ["C", "2i", 0.3896, 0.1717, 0.1653], ["C", "2i", 0.4204, 0.7714, 0.7024], ["C", "2i", 0.4421, 0.2281, 0.0447], ["H", "2i", 0.0112, 0.7178, 0.4962], ["H", "2i", 0.0609, 0.4902, 0.2176], ["H", "2i", 0.1679, 0.1223, 0.6862], ["H", "2i", 0.1269, 0.8814, 0.3138], ["H", "2i", 0.2051, 0.4101, 0.4264], ["H", "2i", 0.2049, 0.0812, 0.1593], ["H", "2i", 0.2695, 0.6151, 0.0335], ["H", "2i", 0.2966, 0.1821, 0.9388], ["H", "2i", 0.4463, 0.812, 0.6042], ["O", "2i", 0.0202, 0.0542, 0.7121], ["N", "2i", 0.1873, 0.66, 0.6904], ["Cl", "2i", 0.462, 0.7299, 0.3341]], "relaxed_in": "r²SCAN+rVV10", "starting_structure": "a measured one from the Crystallography Open Database"}, "ground_state": {"method": "r²SCAN+rVV10", "program": "dft", "energy_above_hull_meV_per_atom": 183, "band_gap_eV": 3.01, "magnetic_order": "none"}, "notes_on_the_results": {"notes": ["The gap with spin–orbit coupling is HSE06's, less the 0.01 eV that the coupling takes from the gap in r²SCAN on this structure.", "The remaining notes are on the crystal's structure and ground state.", "Its volume ends 7% smaller than in the measured structure from which it began. The calculation leaves out thermal and zero-point expansion."]}, "run_times": {"this_property": ["HSE06 single point with band energies (36 atoms, 20 k-points, bands at 6 k-points): 16 s on 16 vCPUs (AMD EPYC).", "r²SCAN single point, 2 runs (36 atoms): 6 s (30 k-points) and 14 s (140 k-points) on 16 vCPUs (AMD EPYC).", "r²SCAN single point with band energies, 3 runs (36 atoms, 30 k-points): from 7 s (bands at 15 k-points) to 13 s (bands at 114 k-points) on 16 vCPUs (AMD EPYC), summing to 29 s.", "r²SCAN+SOC single point with band energies (36 atoms, 30 k-points, with a search for the band edges over many further k-points): 17 s on 16 vCPUs (AMD EPYC).", "Together these used 22 vCPU-minutes.", "Of these, the runs added for a study of the band edges with spin–orbit coupling (methods run: r²SCAN, r²SCAN+SOC) used 18 vCPU-minutes.", "A calculation may also rest on runs that weren't added for it."]}}